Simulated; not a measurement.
{"fragment": "Ir(Me-amd)(CO)2", "formula": "IrC6H9N2O2", "covered_by": "Al*, 18 in the cell, or 11.2 a nm²", "abbreviations": {"Me-amd": "N,N'-dimethylacetamidinate, C4H9N2"}, "face": "Ir(111)", "about": "Part of a network of reactions for the thermal atomic layer deposition of Ir on itself. The slab was cut from the crystal at rev-vdW-DF2's lattice (a = 3.859 Å), and is 11.1 Å thick, with its lowest 67% of atoms held. In rev-vdW-DF2's tests of this slab with Cl, CO and an adatom, a finer k-mesh than the energies' moved an energy of adsorption by up to 0.02 eV (1.0%), a wider cell (where the site was the same) by 0.05 eV (2.3%), and more held layers by 0.06 eV (2.9%), where the percentages are of those energies' mean size.", "method": "Plane-wave PAW DFT in our DFT code. rev-vdW-DF2 made the structures and vibrations, from starts that learned potentials proposed, and r²SCAN+rVV10, optB88-vdW and RPBE are single points on those structures. optB88-vdW is close kin to rev-vdW-DF2, so their agreement shows little. RPBE has no dispersion, so it binds large fragments too weakly, to the slab and to each other. A star marks what is adsorbed. Energies are electronic, with no zero-point energy unless they say so. PET-MAD ran with D3 dispersion. The slab is Ir150, with its lowest 100 atoms held, in a cell of 1.61 nm² by 30 Å, with a dipole correction. Its k-mesh is 2×2 shifted for structures and 3×3 shifted for energies, which are extrapolated from a Gaussian smearing of 0.2 eV. Each energy had a search for lower electronic states. rev-vdW-DF2's also tested for a magnet, and the other methods have spin only where it found one. In a bond or a structure the slab's atoms are marked (s) and the layer's (l), and z is from the slab's highest atom under the layer alone. Atoms count as bonded within 1.22 times the sum of their covalent radii plus 0.1 Å, and hollows of different stacking aren't told apart. Wavenumbers are with the slab held still, so by the reduced mass the stretch of a bond to one of its atoms is too low, by up to about half where that atom is much the lighter. The layer is held still too, so the stretch of a heavy atom's bond to one of its light atoms can be several times too low. The layer serves as the surface. Its atoms stay near their places in the lowest arrangement found in which all touch the slab, and none of the slab's moves by over about 1.8 Å. Each energy is taken against that layer alone. Whatever the equation names is added to the whole layer. Whether such a layer would form, or last at a process's temperature, isn't tested here.", "the_layer_alone_in_rev-vdW-DF2": {"copies_by_their_bonds": {"Al to 3 Ir": 18}, "contacts_of_bonding_length_between_copies": {"Al–Al": 33}}, "known_errors": ["Against 9 binding energies of H, O and small molecules on Ru, Rh and Ir, derived from measurements, the mean absolute error was 0.33 eV (29% of the mean size) in rev-vdW-DF2, 0.49 (43%) in r²SCAN+rVV10, 0.33 (29%) in optB88-vdW and 0.29 (25%) in RPBE. In rev-vdW-DF2, all of them were too strong. RPBE's error is mostly that of NH₃ and two alkanes, which it binds too weakly or not at all. In rev-vdW-DF2, 7 differences between them of over 0.2 eV (0.61 on average) were 25% off, and 100% had the right sign. So rev-vdW-DF2 missed our pass mark (0.2 eV and 25%, with differences under 50% off and 85% right in sign). Trends between faces are barely tested. No measured case had a halogen, a precursor or a large ligand, or was on Mo or a compound.", "In all 26 whole reactions that were checked against tabulated enthalpies (of metal halides, carbonyls and RuO₄), all four methods put the way from the gaseous precursor to the film too far uphill, by a mean 1.6 to 1.9 eV a molecule (47% to 57% of the mean size). Their spread doesn't show this error, and how it's shared among the steps is unknown.", "That check is of clean faces. Among spectators only two values were checked, water's binding among O on Ru and CO's barrier to burning among O on Rh (with 0.44 of a layer, against the measured 0.5), and the mean absolute error was 0.18 eV (20% of the mean size) in rev-vdW-DF2, 0.33 (37%) in r²SCAN+rVV10, 0.18 (21%) in optB88-vdW and 0.27 (30%) in RPBE. These are too few for a pass.", "A lower arrangement may exist. A fragment that is no step's reactant has seldom had such a start.", "Of 161 random states and tops on covered faces, a search twice as long from another seed found one lower by over 0.1 eV for 29 (18%), by 1.12 eV at most, and only a higher one for 25. It found one for 1 of the 2 that had none.", "In 14 random cases with no spin in the narrower cells, VASP's r²SCAN+rVV10 gave the saddles' heights over their two ends within 0.008 eV of this program's on average (1.0% of their mean size), and 0.04 eV at worst."], "search": "The learned potential PET-MAD relaxed 112 starts, and then 96 changes to the lowest. The starts brought the free molecule down onto the layer, and as that could bond its centre to the surface, 72 more were docked. Another learned potential relaxed the lowest again, with more starts. DFT relaxed 5 of the proposed structures. The given state is from one that was taken from the path of a step.", "reaction": "Ir(Me-amd)(CO)2(g) → Ir(Me-amd)(CO)2*", "its_energy_eV": {"covered": {"rev-vdW-DF2": -4.07, "r²SCAN+rVV10": -4.65, "optB88-vdW": -4.17, "RPBE": -2.03, "range": "2.62 eV, 70% of their mean size (0.58 eV without RPBE)", "signs": "agree"}, "clean": {"rev-vdW-DF2": -3.39, "r²SCAN+rVV10": -3.96, "optB88-vdW": -3.36, "RPBE": -1.46}}, "rise_from_the_clean_face_eV": {"rev-vdW-DF2": -0.68, "r²SCAN+rVV10": -0.69, "optB88-vdW": -0.81, "RPBE": -0.57, "range": "0.24 eV, 35% of their mean size (0.13 eV without RPBE)", "signs": "agree"}, "in_rev-vdW-DF2": {"bonded": "Ir to 4 Al; N to 2 Al (×2)", "bonded_on_the_clean_face": "Ir to 3 Ir; C to 1 Ir (×2)", "bonds_to_the_slab_Å": {"Ir1–Al(l)": [2.61, 2.62, 2.63, 2.67], "N6–Al(l)": [2.02, 2.07], "N12–Al(l)": [1.96, 2.0]}, "own_bonds_Å": {"C2–N6": 1.48, "Ir1–C7": 2.35, "N6–C7": 1.5, "C7–C8": 1.52, "C7–N12": 1.5, "N12–C13": 1.48, "Ir1–C17": 1.91, "C17–O18": 1.16, "Ir1–C19": 1.91, "C19–O20": 1.16}, "bader_charge_e": -3.86, "bader_charges_e": {"Ir1": -1.44, "C2": 0.28, "N6": -1.46, "C7": 0.42, "C8": 0.04, "N12": -1.5, "C13": 0.27, "C17": 0.85, "O18": -1.13, "C19": 0.87, "O20": -1.13}, "work_function_eV": {"the_layer_alone": 4.57, "with_it": 4.29}, "wavenumbers_cm-1": "49 61 64 74 86 103 120 130 162 173 189 240 253 284 297 343 346 368 373 397 419 435 447 450 463 474 495 574 588 707 814 981 1013 1022 1047 1084 1088 1096 1127 1176 1354 1384 1392 1401 1412 1431 1435 1451 1473 1931 1959 2872 2884 2901 2946 2959 3001 3002 3040 3068", "structure_Å": "Ir1 0.00 0.00 3.75; C2 -0.37 -3.79 4.44; H3 0.22 -4.30 5.22; H4 -0.96 -4.57 3.93; H5 -1.09 -3.10 4.91; N6 0.50 -3.10 3.46; C7 1.26 -1.96 4.08; C8 1.50 -2.16 5.57; H9 0.56 -2.27 6.12; H10 2.02 -1.30 6.01; H11 2.11 -3.07 5.75; N12 2.54 -1.74 3.34; C13 3.57 -1.05 4.15; H14 4.42 -0.79 3.48; H15 3.97 -1.68 4.95; H16 3.19 -0.11 4.58; C17 1.00 1.23 4.82; O18 1.59 1.97 5.50; C19 -1.48 -0.44 4.88; O20 -2.36 -0.69 5.59; Al(l) 1.90 -0.47 1.93; Al(l) -1.90 0.45 2.01; Al(l) 0.56 1.80 1.95; Al(l) -0.54 -1.95 2.07; Al(l) 0.92 -4.41 1.99; Al(l) 3.33 -2.83 1.92"}, "notes": ["Ir(Me-amd)(CO)2* is bound differently on the clean face (Ir to 3 Ir; C to 1 Ir (×2)), so the two faces' values are of unlike states."], "doubts": ["Some of these results are doubtful; see the notes after them."], "notes_on_the_results": {"doubts": ["Ir(Me-amd)(CO)2* moves an atom of the slab or the layer by 1.22 Å, so it doesn't simply lie on the face as that was cut.", "In rev-vdW-DF2 2 of 5 starts of Ir(Me-amd)(CO)2* didn't stay as they were. The lowest of those became Ir(CO)2* + Me-amd*, 0.00 eV below the given state, which may be short-lived."]}, "run_times": ["a search for a fragment's layers with the learned potential PET-MAD (181 atoms): 2,520 s on 16 vCPUs (AMD EPYC).", "anneals by molecular dynamics, and relaxations with a learned potential, and not DFT (168 atoms): 87 s on one shared H100.", "relaxations with a learned potential, and not DFT, 2 runs (168 to 188 atoms): 2 to 43 s each on one shared H100.", "rev-vdW-DF2 relaxation of a slab in our DFT code, 10 runs (168 to 188 atoms): 152 to 1,301 s each on 16 vCPUs (AMD EPYC, Intel Xeon).", "a run of our DFT code that needed more memory, 3 runs (168 to 188 atoms): 256 to 575 s each on 16 vCPUs (AMD EPYC, Intel Xeon).", "rev-vdW-DF2 single point on a slab in our DFT code, with a search for lower electronic states, 3 runs (168 to 188 atoms): 914 to 1,448 s each on 32 vCPUs (AMD EPYC, Intel Xeon).", "a search for a fragment's poses with the learned potential PET-MAD (188 atoms): 6,034 s on 16 vCPUs (Intel Xeon).", "r²SCAN+rVV10 single point on a slab in our DFT code, with a search for lower electronic states, 2 runs (168 to 188 atoms): 1,146 to 1,509 s each on 16 vCPUs (Intel Xeon).", "optB88-vdW single point on a slab in our DFT code, with a search for lower electronic states, 2 runs (168 to 188 atoms): 177 to 370 s each on 16 vCPUs (AMD EPYC, Intel Xeon).", "RPBE single point on a slab in our DFT code, with a search for lower electronic states, 2 runs (168 to 188 atoms): 305 to 310 s each on 16 vCPUs (Intel Xeon).", "rev-vdW-DF2 single point on a slab in our DFT code, with a search for lower electronic states (168 atoms): 373 s on 16 vCPUs (Intel Xeon).", "rev-vdW-DF2 force constants of an adsorbate by finite differences in our DFT code, 4 runs (188 atoms): 2,373 to 4,819 s each on 16 vCPUs (Intel Xeon)."]}